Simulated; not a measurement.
{"property": "core-level binding energies and their shifts (XPS)", "surface": "Ir(111), with a quarter layer of O in fcc hollows (2×2)", "species": "HCl (hydrogen chloride), after a reaction on the surface. It is split into Cl (bonded to the surface's Ir) and H (bonded to the surface's Ir). Within the adsorbate 1 Cl–H bond opened.", "structure_from": "r²SCAN+rVV10 in our DFT code relaxed it, after a search with a learned potential. That search was for the whole adsorbate and met this product on the way, so other products may lie lower, and the barrier to it wasn't calculated. In that functional it lies at -1.39 eV from the clean slab and the free adsorbate.", "series": ["Core levels of the products of the adsorption of the hydrides of Si, P, S and Cl on Ir(111), with a quarter layer of O in fcc hollows (2×2), changing the element", "Core levels of the products of the adsorption of the hydrogen halides on Ir(111), with a quarter layer of O in fcc hollows (2×2), changing the halogen", "Core levels of the products of the adsorption of chlorinating gases on Ir(111), with a quarter layer of O in fcc hollows (2×2), changing the gas", "Core levels of the products of the adsorption of HCl on metals with adsorbed O, changing the metal, with its usual cover of O"], "slab": "The slab was cut from the bulk crystal, with 4 atomic layers. The lowest 2 are held at the bulk's places. Here its cell has 64 Ir, 4 O, Cl and H in all, on 1.02 nm², which makes 0.98 of the added species per nm².", "definition": "A binding energy is the energy that takes one electron out of that atom's core shell, with the other electrons relaxed and the nuclei held, as in the main line of an X-ray photoelectron spectrum (XPS). It counts from the Fermi level. For a shift from a gas, the clean face's work function is added. A shift is this line less the other, so that a positive one is a higher binding energy. Its initial-state part is the change in the depth of the shell's Kohn–Sham level without a hole, and its final-state part is the rest, which is negative where the hole is better screened. Satellites, multiplets and vibrations are left out.", "method": "Plane-wave PAW DFT in VASP 6.6.1, in r²SCAN, RPBE and PBEsol, all on that one structure, with a cutoff of 450 eV, real-space projectors, Gaussian smearing of 0.15 eV, a shifted 3×3 mesh, and the Coulomb kernel cut off across the vacuum. The PAW files are Ir, O, Cl_GW and H. Each energy is the difference of two self-consistent total energies, with and without the hole (ΔSCF). The hole is spherical and has no spin, and the rest of the core is frozen. The runs have no spin. The electron goes to the Fermi level. Our own classical correction, for a charge and its mirror image with the calculated dipole, takes out the repulsion of the hole's periodic images. Charges are Bader's, from critic2, and count the hole's own. They're only a rough guide to a shift, since a hole makes its atom's basin swell, and the border between two atoms of one element moves easily. So a species' gain of Bader electrons overstates what the hole draws from the slab, most of all where its atom is bonded to the surface. A bond here is a distance within about 0.4 Å of the sum of two covalent radii.", "scale": "The calculation gives only differences, so each functional is made to match one measured line of each element, which no shift depends on: Cl 2p3/2 at 207.39 eV in HCl gas (as given by Beach, 1985); Ir 4f7/2 at 60.8 eV from the Fermi level in iridium (as given by the X-Ray Data Booklet).", "known_errors": "Our lab check was on faces of metals, clean and with atoms or small molecules. r²SCAN missed 19 measured shifts of the substrate's own top atoms by 0.07 eV on average, or 20% of their mean size (RPBE by 0.06 eV and PBEsol by 0.06 eV), and by 0.1 at most, and had the right sign in 15 of the 15 of 0.2 eV or more. It missed 34 binding energies by 0.20 eV on average, or 0.05% (RPBE by 0.26 eV and PBEsol by 0.27 eV), and by 0.7 at most. In a change of those from one species or surface to another it missed by 0.29 eV, or 23% of the changes' mean size. That met our own marks. On the molecules by which we chose the PAW files, r²SCAN's shifts differed on average from those of all-electron PySCF, whose whole core relaxes, by 0.09 eV for Cl (3%; 7 molecules; 0.03 eV in the final-state part alone). No all-electron calculation has tested the frozen core of Ir. In tests on Al, Cu or Ru, a line moved by 0.02 eV on average and 0.07 at most with the holes twice as far apart, at the same coverage (6 holes, in PBEsol); by 0.01 eV on average and 0.02 at most with a finer k-mesh (6 holes, in PBEsol); by 0.04 eV on average and 0.14 at most with a cutoff of 600 eV and exact projectors (6 holes, in r²SCAN). At the top of a tall species the holes' distance moved one by 0.11 eV. No thicker slab of a metal was tested. No shift of a surface species from a free molecule was checked against measurements, and such a one also has the error of the face's vacuum level. The lines are for this coverage, and include the field of the species in the other cells. In three PBEsol tests outside metals, a quarter of the coverage moved a line by 0.14 to 0.37 eV, or 14 to 27% of the species' change to the vacuum level. A line also depends on its structure: bonds 0.02 Å shorter moved one molecule's Hf 4f by 0.22 eV.", "substrate": {"about": "Its own lines are of a hole in a supercell of 64 atoms of the bulk crystal, at the slab's calculated lattice. The scales' crystals have lattices of their own, so even a pure metal's line can differ a little from the one that sets its scale.", "binding_energy_eV": {"Ir 4f7/2": {"r²SCAN": 60.81, "RPBE": 60.81, "PBEsol": 60.81}}, "clean_face's_work_function_eV": {"r²SCAN": 5.71, "RPBE": 5.47, "PBEsol": 5.73}, "work_function_with_the_species_in_r²SCAN_eV": 6.05}, "lines": [{"line": "Cl 2p3/2", "atom": "Cl1", "which_is": "Cl, bonded to Ir of the surface", "atoms_like_it_with_itself": 1, "bond_lengths_ang": {"surface Ir": [2.29]}, "height_over_the_clean_face's_outermost_heavy_atom_ang": 1.1, "binding_energy_eV": {"r²SCAN": 196.82, "RPBE": 196.98, "PBEsol": 197.01}, "shifts": [{"from": "free HCl's Cl bonded to H", "eV": {"r²SCAN": -4.86, "RPBE": -4.94, "PBEsol": -4.64}, "initial-state_part_in_r²SCAN_eV": -0.4, "final-state_part_in_r²SCAN_eV": -4.46}], "in_r²SCAN": {"bader_charge_without_and_with_the_hole_e": [-0.37, 0.07], "species'_gain_of_bader_electrons_with_the_hole": 0.56, "correction_for_the_hole's_images_already_included_eV": -0.02}}, {"line": "Ir 4f7/2", "atom": "Ir2", "which_is": "surface Ir bonded to 9 Ir, and to Cl of the species", "atoms_like_it_with_itself": 1, "bond_lengths_ang": {"Ir": "2.71 to 2.74", "species Cl": [2.29]}, "height_over_the_clean_face's_outermost_heavy_atom_ang": -1.2, "binding_energy_eV": {"r²SCAN": 60.58, "RPBE": 60.59, "PBEsol": 60.6}, "shifts": [{"from": "the substrate's own line", "eV": {"r²SCAN": -0.23, "RPBE": -0.22, "PBEsol": -0.2}, "initial-state_part_in_r²SCAN_eV": -0.28, "final-state_part_in_r²SCAN_eV": 0.05}], "in_r²SCAN": {"bader_charge_without_and_with_the_hole_e": [0.14, -0.04], "correction_for_the_hole's_images_already_included_eV": 0.0}}, {"line": "Ir 4f7/2", "atom": "Ir3", "which_is": "surface Ir bonded to H and 9 Ir", "atoms_like_it_with_itself": 1, "bond_lengths_ang": {"H": [1.58], "Ir": "2.70 to 2.73"}, "height_over_the_clean_face's_outermost_heavy_atom_ang": -1.2, "binding_energy_eV": {"r²SCAN": 60.41, "RPBE": 60.42, "PBEsol": 60.4}, "shifts": [{"from": "the substrate's own line", "eV": {"r²SCAN": -0.4, "RPBE": -0.39, "PBEsol": -0.41}, "initial-state_part_in_r²SCAN_eV": -0.6, "final-state_part_in_r²SCAN_eV": 0.2}], "in_r²SCAN": {"bader_charge_without_and_with_the_hole_e": [-0.01, -0.21], "correction_for_the_hole's_images_already_included_eV": 0.0}}], "agreement_of_the_functionals": {"shifts_whose_sign_they_agree_on": 3, "shifts_whose_sign_they_disagree_on": 0, "their_mean_span": "0.12 eV, or 6% of the shifts' mean size"}, "clean_face's_top_atoms'_binding_energies_in_r²SCAN_eV": ["Ir bonded to O and 9 Ir, 1.2 Å deep: 60.71", "Ir bonded to 9 Ir, 1.3 Å deep: 60.08", "Ir bonded to 12 Ir, 3.4 Å deep: 60.88"], "structure": {"about": "In Å, with z along the outward normal. The atoms with lines are numbered, and the rest of the species and the slab's nearest atoms follow.", "cell_ang": [[10.844, 0.0, 0.0], [-5.422, 9.391, 0.0], [0.0, 0.0, 19.0]], "atoms": ["Cl1 0.00 0.00 0.00", "Ir2 0.02 -0.01 -2.29", "Ir3 -2.69 -4.70 -2.30", "H -2.71 -4.70 -0.72", "Ir -1.42 -2.32 -2.30", "Ir -4.12 -7.00 -2.30", "Ir 0.01 -1.56 -4.52", "Ir 1.36 0.77 -4.52", "Ir 0.02 -4.77 -2.30", "Ir -1.28 -7.02 -2.30", "Ir -1.35 -3.92 -4.54", "Ir -1.33 0.77 -4.53", "Ir -2.70 -6.26 -4.54", "Ir -5.41 -4.77 -2.29", "Ir -4.00 -2.32 -2.29", "Ir -4.04 -3.93 -4.54", "Ir 1.44 -2.34 -2.30", "Ir 2.75 -0.08 -2.30", "Ir -2.72 -0.08 -2.30", "Ir -1.29 2.40 -2.30", "O -2.70 1.56 -1.11", "O 0.01 -3.14 -1.12", "O -2.70 -7.83 -1.12", "O -5.41 -3.14 -1.10"]}, "run_times": ["the ground state of a slab in VASP, in PBEsol and then RPBE and then r²SCAN (70 atoms): 2,486 s on 16 vCPUs (AMD EPYC).", "a core hole of a slab in VASP, in PBEsol and then RPBE and then r²SCAN, 3 runs (70 atoms): 1,749 to 3,840 s each on 16 vCPUs (AMD EPYC)."]}